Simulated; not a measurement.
{"material": "amorphous C₅₈H₂₈Si₁₄ at 1.901 g/cm³", "family": "covalent amorphous films", "design": {"base": "C", "second": "H", "second_percent": 28, "third": "Si", "third_percent": 14, "fourth": null, "fourth_percent": 0, "packing": 74}, "nominal_atomic_percent": {"C": 58.0, "H": 28.0, "Si": 14.0}, "method": "One cell of this glass, which learned potentials quenched from the melt and DFT then relaxed. One cell's values scatter about the glass's. Springs hindered gas molecules from forming while it was hot, and where there is Si they also hinder any O from bonding to C or H. The density is an input. So fast a quench leaves far more dangling bonds than a real film has, and the composition may really crystallise or unmix. VASP then calculated the cells in r²SCAN+rVV10 at one k-point, without spin. A cell counts as relaxed if no force is over 0.15 eV/Å. A learned potential proposes how the ions follow a strain or a field, and directions in which it slides are pinned. That can leave one cell's modulus a fifth too high. The moduli are Voigt's averages, an upper bound. Neighbours are counted within 0.4 Å of the sum of their covalent radii but not across four-membered rings, and their means are over the atoms other than hydrogen. The mean bond length averages each kind of bond's median, and leaves out bonds to hydrogen. The formation energy is from the elements' crystals and molecules, whose runs had their own cutoff and k-meshes, with no correction. The electrons' responses are plain r²SCAN's. The spectrum is of independent electrons on a finer mesh, with the empty bands raised by HSE06's shift. The index is at 633 nm, from ε∞ in a finite field, with that spectrum's dispersion. A defect's absorption can pull a cell's index below √ε∞.", "check_against_measurements": {"summary": "Against measurements on deposited films, at their measured densities, this method's mean error, and its root-mean-square error in a change, were: Young's modulus 15% high and 31% (9 cases, and 4 with no value); index 31% high and 76% (10 cases, and 7 with no value); dielectric constant κ 4% low and 23% (13 cases, and 1 with no value). Over amorphous materials of all sorts, they were 1% high and 2% for 50 bond lengths, and 1% high and 13% for 53 coordination numbers. The index did no better than predicting no change. No formation energy or thermal conductivity was compared.", "properties": {"Young's modulus": {"bar": "missed, with an error in a change of 31%, against a bar of 22% and 143% for predicting no change", "least_change_taken_as_resolved": "37%"}, "dielectric constant κ": {"bar": "missed, with an error in a change of 23%, against a bar of 15% and 40% for predicting no change", "least_change_taken_as_resolved": "27%"}, "mean bond length": {"bar": "missed, with an error in a change of 2.7% among films, against a bar of 2% and 22% for predicting no change", "least_change_taken_as_resolved": "4%"}, "mean coordination number": {"bar": "missed, with an error in a change of 13% (15% among films), against a bar of 10% and 69% for predicting no change", "least_change_taken_as_resolved": "17%"}}, "failed": {"refractive index": "an error in a change of 76%, against a bar of 3.5% and 18% for predicting no change"}}, "atoms_in_the_cell": {"C": 70, "H": 34, "Si": 17}, "density_g_per_cm3": 1.901, "youngs_modulus_gpa": 124.454, "mean_coordination": 3.402, "mean_bond_length_angstrom": 1.662, "formation_energy_ev_per_atom": 0.282, "pressure_gpa": 2.064, "bulk_modulus_gpa": 85.766, "shear_modulus_gpa": 49.459, "failures": [], "structure_from_the_learned_potential": {"cubic_cell_side_angstrom": 10.571, "positions_angstrom": {"C": [[7.962, 5.864, 8.307], [2.429, 2.284, 5.297], [8.845, 1.769, 1.854], [10.288, 6.646, 4.893], [7.239, 9.239, 3.86], [8.995, 7.881, 10.463], [4.567, 1.497, 0.338], [7.932, 0.777, 2.177], [0.626, 7.811, 1.318], [7.52, 1.196, 5.329], [3.812, 2.807, 2.503], [6.215, 10.363, 0.015], [8.86, 1.303, 5.843], [6.477, 1.205, 6.198], [3.202, 3.456, 0.299], [1.87, 5.397, 0.771], [2.652, 4.382, 1.208], [2.275, 4.798, 9.056], [10.334, 10.445, 7.899], [7.501, 3.601, 2.687], [1.357, 7.036, 9.612], [5.651, 10.239, 9.314], [3.059, 3.667, 9.437], [6.623, 6.962, 6.785], [6.472, 8.179, 4.121], [8.524, 3.62, 8.871], [6.963, 5.208, 4.42], [3.682, 2.899, 8.411], [3.89, 2.496, 1.017], [10.354, 4.863, 2.711], [1.735, 5.69, 9.961], [3.264, 3.423, 5.808], [5.027, 8.65, 7.571], [2.441, 6.372, 3.379], [4.279, 7.087, 5.821], [8.778, 3.277, 7.44], [7.318, 7.08, 8.115], [8.632, 3.179, 2.072], [3.584, 7.32, 2.857], [3.756, 3.568, 7.108], [7.846, 8.527, 10.133], [9.665, 8.069, 1.212], [5.981, 9.093, 8.565], [4.062, 5.617, 5.866], [2.522, 8.99, 0.011], [3.676, 9.221, 7.473], [9.714, 4.14, 1.759], [7.064, 8.213, 8.933], [8.147, 10.065, 1.469], [4.455, 4.898, 7.126], [10.107, 1.245, 7.973], [10.234, 5.195, 5.195], [5.512, 0.665, 0.861], [10.161, 1.337, 1.412], [9.176, 7.389, 4.669], [10.206, 4.415, 4.094], [7.346, 4.933, 3.157], [5.096, 0.973, 5.794], [9.198, 1.878, 7.105], [2.968, 4.962, 3.668], [7.376, 9.623, 0.42], [1.429, 7.971, 0.079], [10.53, 10.462, 1.555], [9.407, 9.421, 1.885], [0.985, 9.717, 8.106], [8.151, 4.875, 9.291], [3.074, 4.109, 2.588], [3.44, 4.684, 5.041], [5.313, 7.597, 6.755], [2.26, 1.214, 6.391]], "H": [[8.61, 2.824, 9.601], [7.772, 5.728, 2.548], [9.381, 7.105, 9.821], [3.17, 8.111, 2.234], [6.672, 1.399, 7.251], [9.193, 7.311, 1.865], [0.132, 1.858, 8.643], [8.128, 5.417, 7.333], [4.32, 5.483, 8.036], [3.487, 8.464, 0.084], [10.487, 5.41, 7.897], [5.527, 4.647, 7.127], [4.256, 6.746, 2.211], [6.809, 2.847, 3.049], [6.621, 4.38, 5.036], [7.945, 3.57, 6.79], [10.035, 3.345, 4.218], [10.17, 7.497, 7.491], [9.959, 4.3, 0.71], [1.444, 2.72, 5.085], [1.094, 8.634, 3.822], [9.509, 9.866, 7.484], [4.707, 1.973, 5.538], [5.685, 0.668, 1.919], [7.933, 5.055, 10.336], [0.115, 1.916, 0.66], [0.566, 10.138, 0.726], [2.508, 9.704, 0.838], [6.418, 5.899, 6.684], [2.186, 5.021, 8.004], [0.842, 3.465, 6.929], [4.801, 2.867, 2.97], [0.993, 8.557, 2.019], [1.8, 1.717, 7.244]], "Si": [[4.631, 0.032, 4.17], [4.309, 1.156, 9.089], [0.718, 0.914, 2.964], [10.28, 4.388, 6.881], [2.648, 8.038, 6.371], [6.922, 0.477, 3.681], [10.064, 0.287, 4.867], [7.406, 6.873, 5.018], [9.089, 9.068, 3.824], [1.037, 6.17, 2.132], [2.903, 1.505, 3.579], [4.614, 8.153, 4.234], [0.959, 7.809, 7.973], [2.658, 9.931, 8.94], [3.827, 0.426, 6.947], [1.406, 7.383, 4.575], [1.262, 10.202, 6.197]]}}, "structure_relaxed_by_dft": {"cubic_cell_side_angstrom": 10.571, "positions_angstrom": {"C": [[8.065, 5.945, 8.287], [2.401, 2.298, 5.262], [8.737, 1.732, 1.932], [10.325, 6.662, 4.892], [7.239, 9.257, 3.98], [9.017, 7.937, 10.43], [4.55, 1.495, 0.363], [7.83, 0.744, 2.288], [0.615, 7.803, 1.336], [7.6, 1.27, 5.471], [3.787, 2.794, 2.519], [6.199, 10.389, 0.01], [8.929, 1.352, 5.827], [6.654, 1.199, 6.556], [3.163, 3.426, 0.304], [1.736, 5.3, 0.765], [2.568, 4.325, 1.209], [2.262, 4.781, 9.057], [10.382, 10.42, 7.837], [7.382, 3.593, 2.665], [1.396, 7.036, 9.633], [5.702, 10.336, 9.264], [3.047, 3.632, 9.434], [6.644, 6.986, 6.77], [6.485, 8.137, 4.057], [8.576, 3.681, 8.879], [6.933, 5.183, 4.423], [3.695, 2.877, 8.417], [3.873, 2.487, 1.037], [10.254, 4.859, 2.737], [1.667, 5.64, 9.963], [3.223, 3.437, 5.802], [5.069, 8.701, 7.524], [2.393, 6.347, 3.343], [4.297, 7.122, 5.769], [8.868, 3.318, 7.453], [7.358, 7.136, 8.089], [8.54, 3.155, 2.123], [3.57, 7.198, 2.751], [3.722, 3.57, 7.088], [7.862, 8.573, 10.117], [9.635, 8.049, 1.213], [6.021, 9.158, 8.526], [4.053, 5.636, 5.843], [2.471, 9.057, 10.549], [3.731, 9.328, 7.414], [9.617, 4.122, 1.792], [7.087, 8.281, 8.901], [8.066, 10.038, 1.538], [4.445, 4.9, 7.097], [10.123, 1.246, 7.999], [10.256, 5.22, 5.221], [5.466, 0.622, 0.896], [10.049, 1.32, 1.433], [9.197, 7.378, 4.656], [10.132, 4.431, 4.126], [7.219, 4.934, 3.134], [5.342, 1.417, 6.34], [9.288, 1.913, 7.139], [2.901, 4.946, 3.664], [7.345, 9.627, 0.449], [1.425, 7.975, 0.089], [10.443, 10.442, 1.553], [9.355, 9.389, 1.926], [1.028, 9.695, 8.109], [8.249, 4.957, 9.279], [3.003, 4.076, 2.595], [3.409, 4.705, 5.029], [5.336, 7.645, 6.717], [2.302, 1.202, 6.328]], "H": [[8.622, 2.881, 9.617], [7.557, 5.747, 2.486], [9.451, 7.226, 9.736], [3.183, 8.019, 2.142], [7.009, 0.719, 7.469], [9.131, 7.261, 1.804], [0.045, 1.794, 8.805], [8.213, 5.494, 7.306], [4.359, 5.488, 8.015], [3.447, 8.568, 0.127], [10.525, 5.469, 7.903], [5.505, 4.594, 7.053], [4.174, 6.568, 2.085], [6.625, 2.855, 2.923], [6.682, 4.332, 5.061], [8.037, 3.592, 6.789], [9.955, 3.36, 4.261], [10.303, 7.47, 7.49], [9.873, 4.246, 0.739], [1.407, 2.725, 5.037], [1.099, 8.667, 3.782], [9.523, 9.815, 7.53], [5.163, 2.038, 5.458], [5.56, 0.505, 1.96], [8.026, 5.155, 10.324], [10.515, 1.888, 0.626], [0.448, 10.128, 0.69], [2.399, 9.823, 0.763], [6.401, 5.929, 6.728], [2.227, 5.035, 8.006], [0.957, 3.511, 6.948], [4.77, 2.893, 2.998], [0.972, 8.539, 2.052], [2.091, 1.664, 7.299]], "Si": [[4.419, 10.402, 4.113], [4.295, 1.185, 9.138], [0.709, 0.93, 2.892], [10.371, 4.414, 6.903], [2.689, 8.062, 6.367], [6.81, 0.49, 3.87], [10.108, 0.301, 4.807], [7.417, 6.86, 4.996], [9.083, 9.064, 3.862], [0.97, 6.136, 2.127], [2.884, 1.498, 3.546], [4.621, 8.039, 4.09], [1.087, 7.795, 7.991], [2.722, 9.989, 8.887], [3.914, 0.278, 6.343], [1.433, 7.428, 4.543], [1.193, 10.278, 6.229]]}}, "run_times": ["melt and quenches on learned NEPs in LAMMPS, and an anneal on PET-MAD-S 1.6, 6 runs (121 to 122 atoms): 3,787 to 4,012 s each on 4 vCPUs (Intel Xeon).", "r²SCAN+rVV10 relaxation in VASP, 6 runs (121 to 122 atoms): 364 to 832 s each on 16 vCPUs (AMD EPYC, Intel Xeon).", "r²SCAN response to a field in VASP, with no result, 3 runs: 60 to 100 s each on 16 vCPUs (AMD EPYC).", "r²SCAN+rVV10 elastic constants in VASP, 6 runs (121 to 122 atoms): 551 to 1,011 s each on 16 vCPUs (AMD EPYC, Intel Xeon).", "HSE06 levels in VASP, 4 runs (121 to 122 atoms): 61 to 120 s each on 16 vCPUs (AMD EPYC, Intel Xeon).", "r²SCAN optical spectrum in VASP, 4 runs (121 to 122 atoms): 255 to 801 s each on 16 vCPUs (AMD EPYC, Intel Xeon).", "r²SCAN response to a field in VASP (121 atoms): 2,108 s on 16 vCPUs (AMD EPYC).", "a step, with no result: 7,237 s on 16 vCPUs (AMD EPYC).", "r²SCAN+rVV10 force constants in VASP (121 atoms): 781 s on 16 vCPUs (AMD EPYC)."]}